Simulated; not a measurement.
{"formula": "CsHoW2O8", "space_group": "P-3m1", "property": "effective masses", "method": {"name": "r²SCAN without spin–orbit coupling or phonons, as the bare bands' conductivity masses, averaged over each edge's carriers at 300 K", "program": "Our DFT code and BoltzTraP2 26.3.1"}, "notes": ["A carrier's mass is the harmonic mean over directions.", "The distance to the next band is the least at one k-point, among the states within 0.1 eV of the edge.", "Spin–orbit coupling on its heavy atoms can change the masses markedly.", "Real 4f levels, which are left out, can lie within the gap, and then take the place of a band edge.", "The remaining notes are on the crystal's structure and ground state.", "Ho is calculated as trivalent, with its 4f electrons held in the core, so their moment and levels are left out. Its PAW file is pslibrary's, regenerated with an added f projector that was set by agreement with VASP.", "The gap in r²SCAN is usually too narrow, but the 4f levels that are left out, above all Pr's and Tb's, can really lie inside a wide gap, and make the real one narrower still.", "With spin–orbit coupling a gap in r²SCAN is usually too narrow, so it needn't be nearer the real one than the gap without.", "The ground state's values with spin–orbit coupling are our DFT code's without it, plus the changes that VASP finds in r²SCAN, since our DFT code can't add it with our PAW files that hold 4f electrons in the core."], "caution": "Some of these results are doubtful; see the notes after them.", "structure": {"cell": {"a": 6.013, "c": 8.182}, "sites": [["Cs", "1a", 0, 0, 0], ["Ho", "1b", 0, 0, 0.5], ["W", "2d", "1/3", "2/3", 0.266], ["O", "2d", "1/3", "2/3", 0.0536], ["O", "6i", 0.1704, 0.8296, 0.3356]], "relaxed_in": "r²SCAN", "starting_structure": "a calculated one from the Open Quantum Materials Database"}, "values": {"electron_mass_mₑ": 1.4, "electron_masses_by_direction_mₑ": {"in the ab plane": 1.1, "along c": 4.7}, "electron_density_of_states_mass_mₑ": 2.4, "effective_density_of_conduction_states_at_300_K_per_cm3": 9.4e+19, "conduction_bottom_at": "Γ", "distance_to_the_next_conduction_band_eV": 0.0, "hole_mass_mₑ": 4.4, "hole_masses_by_direction_mₑ": {"in the ab plane": 4.5, "along c": 4.1}, "hole_density_of_states_mass_mₑ": 11, "effective_density_of_valence_states_at_300_K_per_cm3": 9.3e+20, "valence_top_at": "M", "distance_to_the_next_valence_band_eV": 0.0}, "ground_state": {"method": "r²SCAN", "program": "our DFT code", "energy_above_hull_meV_per_atom": 14, "magnetic_order_without_4f_moments": "none"}, "notes_on_the_results": {"notes": ["Two bands meet at the conduction bottom, to within 5 meV.", "The remaining notes are on the crystal's structure and ground state.", "Another structure of this formula, one from the Materials Project in space group C2/c, lies 13 meV per atom below the crystal.", "The ground state's band edges weren't searched for again with spin–orbit coupling, so its gap with that may be too wide."], "on_the_method": {"known_error": "We have no test on bands as narrow as its holes', whose masses depend strongly on the functional, and whose real carriers often hop as small polarons."}}, "run_times": {"this_property": ["Our DFT code, r²SCAN single point with band energies, 2 runs (12 atoms, 36 k-points): 9 s (bands at 1 k-point) and 12 s (bands at 31 k-points) on 4 vCPUs (Intel Xeon).", "Our DFT code, r²SCAN single point with band energies, 4 runs (12 atoms, 36 k-points): from 13 s (bands at 200 k-points) to 16 s (bands at 320 k-points) on 16 vCPUs (Intel Xeon), summing to 57 s.", "BoltzTraP2, band interpolation and Boltzmann transport (12 atoms, 8 bands, 380 irreducible k-points): 9 s on 4 vCPUs (Intel Xeon).", "Together these used 17 vCPU-minutes."]}}